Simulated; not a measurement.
{"formula": "ErPO4", "space_group": "I4_1/amd", "property": "the optical frequencies, with the atoms that move in each", "method": {"name": "lattice dynamics at Γ, starting from the crystal as relaxed in revTPSS", "program": "VASP 6.6.1", "run_in": "revTPSS", "as_run": ["VASP calculated the vibrations at Γ from displacements in revTPSS, for the relaxed crystal."], "in_general": "The harmonic frequencies at the zone centre of the primitive cell are calculated in the ground state's own method and magnetic order, for a metal or an insulator. They leave out the longitudinal shift, anharmonicity and the rest of the zone, so they can't show that a crystal is stable. Against 15 or more crystals' measurements, r²SCAN's and HSE06's highest frequency was typically 2 or 3% off, more if soft. Our DFT code gives the force constants, or VASP the forces on displaced atoms, from which our own scripts take them. The scripts impose the crystal's symmetry and the acoustic sum rule, and find the modes.", "caveats": ["Our PAW files hold the 4f electrons of Er in the core, as those of a trivalent ion, so its 4f moments and levels are left out unless a method treats that shell by name."]}, "notes": ["VASP calculated the vibrations at Γ from displacements in revTPSS, for the relaxed crystal."], "values": {"lowest_optical_vibration_at_Γ_in_cm⁻¹": 113, "highest_vibration_at_Γ_without_the_longitudinal_shift_in_cm⁻¹": 1042}, "structure": {"origin_choice": 2, "cell": {"a": 6.87, "c": 5.979}, "sites": [["Er", "4a", 0, 0.75, 0.125], ["P", "4b", 0, 0.25, 0.375], ["O", "16h", 0, 0.0741, 0.2131]], "relaxed_in": "revTPSS", "starting_structure": "a measured one from the Crystallography Open Database"}, "notes_on_the_results": {"notes": ["Optical vibrations at Γ in cm⁻¹, each with the element that has the largest share of its kinetic energy: 113 (100% O), 128 (×2, 76% Er), 139 (94% Er), 181 (×2, 74% O), 195 (×2, 49% O), 230 (100% O), 265 (55% O), 292 (×2, 73% O), 303 (66% O), 313 (100% O), 333 (×2, 96% O), 400 (100% O), 471 (100% O), 495 (×2, 72% O), 542 (100% O), 554 (×2, 79% O), 610 (66% O), 632 (70% O), 961 (100% O), 972 (×2, 59% O), 975 (100% O), 1001 (×2, 59% O), 1041 (55% O), 1042 (61% O). In a polar crystal these are the transverse frequencies.", "Each element's frequency in cm⁻¹, if one of its atoms moved in every primitive cell, all in step, with the other atoms held, as a root mean square over sites and directions: Er 151, P 719 and O 583. The root mean square of all the frequencies at Γ, with the three acoustic ones as zero, is 563 cm⁻¹."]}, "run_times": {"this_calculation": ["VASP, revTPSS forces in one displaced cell for Γ phonons, 8 runs (12 atoms, 4×4×4 k-mesh): 55 s to 1.7 min each on 16 vCPUs, summing to 9.8 min."]}}